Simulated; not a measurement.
{"formula": "Ru2CrAl", "space_group": "Fm-3m", "property": "plasma frequency and Fermi velocity", "method": {"name": "r²SCAN", "program": "The DFT code and BoltzTraP2 26.3.1", "known_error": "In our tests on 28 metals, its plasma frequencies missed the measured ones by 13% in the median and were mostly too high, most of all in the magnets Fe and FeSn, at 1.7 and 2.6 times the measured."}, "notes": ["BoltzTraP2 interpolated the bands from 4641 irreducible k-points. The sums over the Fermi surface are at 300 K, without spin–orbit coupling. The plasma frequency is Drude's, unscreened. All electrons are taken to have one mean free path λ, which isn't calculated. Correlations that make electrons heavier are left out.", "These are the figures of the magnetic order that is given, and can change much with that order.", "The remaining notes are on the crystal's structure and ground state.", "r²SCAN puts the magnetic metals Cr, Fe and Co too low in energy beside many of their compounds, so one that has been made can seem unstable, most of all where that element is among its competing phases.", "r²SCAN can give a metal moments that are too large, or that the real one lacks, and can choose the wrong order."], "structure": {"cell": {"a": 5.938}, "sites": [["Ru", "8c", 0.25, 0.25, 0.25], ["Cr", "4a", 0, 0, 0], ["Al", "4b", 0.5, 0.5, 0.5]], "relaxed_in": "r²SCAN", "starting_structure": "a calculated one from the Open Quantum Materials Database"}, "values": {"plasma_frequency_eV": 2.59, "rms_fermi_velocity_1e5_m_per_s": 2.24, "resistivity_times_mean_free_path_1e-16_ohm_m2": 18.4}, "ground_state": {"method": "r²SCAN", "program": "dft", "energy_above_hull_meV_per_atom": 6, "magnetic_order": "antiferromagnetic"}, "notes_on_the_results": {"notes": ["On their own k-mesh, these sums have 0.67 states per eV and atom at the Fermi level.", "The remaining notes are on the crystal's structure and ground state.", "The crystal lies 6 meV per atom above another structure of this formula, one from OQMD in space group P4/mmm."]}, "run_times": {"this_property": ["r²SCAN single point with band energies, 25 runs (16 atoms, 1,024 k-points, spin-polarised): from 20 s (bands at 46 k-points) to 3.5 min (bands at 320 k-points) on 16 vCPUs, summing to 38 min.", "BoltzTraP2, band interpolation and Boltzmann transport, 5 runs (16 atoms): from 5 s (20 bands, 46 irreducible k-points) to 28 s (24 bands, 1,590 irreducible k-points) on 4 vCPUs (AMD EPYC), summing to 57 s.", "BoltzTraP2, band interpolation and Boltzmann transport (16 atoms, 24 bands, 4,641 irreducible k-points): 2.2 min on 32 vCPUs (Intel Xeon).", "Together these used 11 vCPU-hours."]}}